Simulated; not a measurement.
{"formula": "CsLaCoCl6", "space_group": "C2", "property": "relaxed structure and formation energy", "method": {"name": "r²SCAN+U+rVV10 (U = 2.3 eV on Co)", "program": "dft", "known_error": "On oxides and halides with a U in our tests, it missed measured formation enthalpies by 0.03 eV per atom and volumes by 2% on average. Its competing phases and elements may have used any of our builds. Put on one zero, their energies agreed within 0.13 meV per atom in nine of ten, but about one magnetic run in fifty ended in another state."}, "notes": ["A learned potential took the relaxation's first steps, and DFT finished it. No distortion of lower symmetry was looked for, except any that an order of spins or orbitals brings, so the crystal may be unstable against one.", "The hull is built from a list of measured and predicted phases of these elements, in the same method. Most of those were relaxed by a learned potential and then loosely by DFT, which in a few left the potential's cell as it was.", "The energies of the metals with a U, and of O₂, F₂ and Cl₂, each have a shift that is fitted to measured formation enthalpies.", "A label such as Cl1 counts that element's sites, in the structure's order.", "The crystal's structure is within 0.1 Å of space group P312.", "The formation energy is relative to bcc Cs, double hcp La, Co's fitted energy and Cl₂'s fitted energy.", "Our list of phases has no other structure of this formula, so none was compared.", "In our tests on five chlorides and bromides, the gap in r²SCAN with a U was up to 1.5 eV too narrow.", "r²SCAN+U+rVV10 can choose the wrong magnetic order, or give one to a crystal that really has none.", "With a U, an order of the d orbitals can distort a crystal far more than it really does."], "caution": "Some of these results are doubtful; see the notes after them.", "structure": {"cell": {"a": 6.806, "b": 11.909, "c": 7.592, "beta": 90.13}, "sites": [["Cs", "2a", 0, 0, 0], ["La", "2b", 0, 0.6658, 0.5], ["Co", "2b", 0, 0.334, 0.5], ["Cl", "4c", 0.126, 0.4827, 0.3021], ["Cl", "4c", 0.1548, 0.1929, 0.3059], ["Cl", "4c", 0.2077, 0.8257, 0.3071]], "relaxed_in": "r²SCAN+U+rVV10 (U = 2.3 eV on Co)", "before_relaxation": {"source": "a calculated one from the Alexandria database", "space_group": "P312", "cell": {"a": 6.917, "c": 7.763}, "sites": [["Cs", "1a", 0, 0, 0], ["La", "1d", "1/3", "2/3", 0.5], ["Co", "1f", "2/3", "1/3", 0.5], ["Cl", "6l", 0.3921, 0.0353, 0.309]]}}, "values": {"formation_energy_eV_per_atom": -2.026, "energy_above_hull_meV_per_atom": 110, "band_gap_eV": 3.56, "gap_is_direct": false, "least_direct_gap_eV": 3.67, "density_g_per_cm3": 2.93, "volume_Å3_per_atom": 34.18, "magnetic_order": "ferromagnetic", "kind_of_order_is_decided_in_this_method": false, "net_moment_μB_per_formula_unit": 3.0, "dimensions_of_bonding": 3, "is_polar": false, "nearest_neighbours_Å": {"Co–Cl": 2.47, "La–Cl": 2.78, "Cs–Cl": 3.42}, "neighbours": {"Cs": "6 Cl (2 at 3.42, 2 at 3.43 and 2 at 3.44 Å) [CsCl₆ octahedron, angles 79 to 105°]", "La": "6 Cl (2 at 2.78 and 4 at 2.79 Å) [LaCl₆ octahedron, angles 77 to 97°]", "Co": "6 Cl (4 at 2.47 and 2 at 2.48 Å) [CoCl₆ octahedron, angles 87 to 96°]", "Cl1": "1 Co at 2.48 Å, 1 La at 2.78 Å and 1 Cs at 3.44 Å", "Cl2": "1 Co at 2.47 Å, 1 La at 2.79 Å and 1 Cs at 3.43 Å", "Cl3": "1 Co at 2.47 Å, 1 La at 2.79 Å and 1 Cs at 3.42 Å"}, "shortest_distances_of_other_pairs_Å": {"La–Co": 3.95}, "lowest_mixture_of_other_formulas": [{"formula": "CsCoCl3", "space_group": "P6_3/mmc", "share_of_atoms": 0.556, "formation_energy_eV_per_atom": -1.615, "structure_is_from": "the Materials Project"}, {"formula": "LaCl3", "space_group": "P6_3/m", "share_of_atoms": 0.444, "formation_energy_eV_per_atom": -2.787, "structure_is_from": "the Materials Project"}], "energy_above_that_mixture_meV_per_atom": 110}, "notes_on_the_results": {"notes": ["Another state ties with parallel spins, which are shown by convention.", "The lowest orders that were compared lie within 1 meV per magnetic atom of each other, so in this method the crystal would order only below about 10 K, if at all, unless other pairs of spins couple more strongly.", "The crystal's relaxation began in space group P312 with 9 atoms in the primitive cell, and didn't keep that symmetry.", "Through its 6 Cl, La shares edges with 3 Co. Through its 6 Cl, Co shares edges with 3 La. That count leaves out Cs.", "The magnetic order is undecided, since the lowest states are too close to rank with confidence.", "Occupations of the d shells' natural orbitals, out of 1 for each spin, with U = 2.3 eV on Co: Co, majority 1.00 × 5 and minority 1.00, 0.99, 0.13, 0.12, 0.03.", "The electrons with a U may settle in several states, and this is the lowest that a search found in this cell. The orbitals with a U have less symmetry than the starting structure, and the atoms were free to follow.", "The band gap runs from the top of the valence bands at a point near k = (0, 0, 0.13) in the majority spin to the bottom of the conduction bands at the zone-boundary point k = (0, 1, 0) in the other. The least direct gap within one spin lies at the zone-boundary point k = (0.5, 0.5, −0.5). Here k is in the reciprocal axes of the conventional cell."]}, "run_times": {"relaxation_and_ground_state": ["The learned potential PET-OMat, first guess at the structure, which DFT may not use (9 atoms): 6 s on 4 vCPUs (AMD EPYC).", "r²SCAN+U+rVV10 single point (9 atoms, 48 k-points, spin-polarised): 69 s on 4 vCPUs (Intel Xeon).", "r²SCAN+U+rVV10 search for the lowest filling of the orbitals, 3 runs (9 atoms, 12 k-points, spin-polarised, light settings): 31 s to 4.0 min each on 4 vCPUs (Intel Xeon), summing to 6.0 min.", "r²SCAN+U+rVV10 single point, 19 runs: from 11 s (9 atoms, 3×3×3 k-mesh, light settings) to 46 s (9 atoms, 48 k-points, spin-polarised) on 4 vCPUs (Intel Xeon), summing to 8.6 min.", "r²SCAN+U+rVV10 single point, 2 runs (18 atoms, 12 k-points, spin-polarised, light settings): 8 to 9 s each on 16 vCPUs (Intel Xeon).", "r²SCAN+U+rVV10 relaxation, 6 runs (spin-polarised): from 21 s (9 atoms, 36 k-points, 5 steps) to 89 s (18 atoms, 90 k-points, 2 steps) on 16 vCPUs (Intel Xeon), summing to 3.8 min.", "r²SCAN+U+rVV10 single point with band energies, 2 runs (9 atoms, 180 k-points, spin-polarised): 17 s (bands at 49 k-points) and 46 s (bands at 76 k-points) on 16 vCPUs.", "Together these used 2.4 vCPU-hours."]}}